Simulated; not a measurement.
{"conductor": "TiSi2 (C54)", "space_group": "Fddd (70)", "shape": "a free-standing (111) film with both faces ending in Si that, as cut, lies 0.28 Å above the next layer, of Si", "atoms_in_the_bare_cut's_repeat": "Ti4Si10", "cover_on_the_upper_face": "O", "nominal_thickness_nm_at_r²SCAN's_lattice": 0.87, "series": ["The (111) films of TiSi2 (C54) with both faces ending in Si that, as cut, lies 0.28 Å above the next layer, of Si, with O on the upper face", "Covers on the 0.87 nm (111) film of TiSi2 (C54) with both faces ending in Si that, as cut, lies 0.28 Å above the next layer, of Si"], "about": "The ballistic conductance counts the channels that are open along the current, with the atoms at rest. It's the most that this perfect periodic structure could pass, with ideal contacts, and isn't a resistivity: a real line conducts far less once it's longer than a mean free path, and roughness can scatter its surface's states most.", "method": "Plane-wave PAW DFT in VASP, in r²SCAN, PBEsol and RPBE, at 450 eV, with the datasets O, Si and Ti_pv, about 13 Å of vacuum and no dipole correction. The structure is r²SCAN's, and in PBEsol and RPBE it's scaled evenly to that method's own bulk volume, without being relaxed again. The self-consistent run, which gives the work function, has a Gaussian smearing of 0.06 eV, and k-points that span 60 Å or more. In its fixed potential we took the bands and their slopes at 202 k-points in r²SCAN. Our own script then continued each level linearly across its cell of that mesh, found the chemical potential at 300 K, and averaged the number of open channels over the electrons' energies. The bulk's values are calculated likewise, along the same direction. The nominal thickness is that of a layer that holds the conductor's atoms at the bulk's mean volume for an atom. The adsorption energy is over the bare film and half of a molecule of O2, at 0 K and with no zero-point energy, so a negative one binds. 1 fΩ m² is 10⁻¹⁵ Ω m², and one quantum is 77.5 µS.", "structure_found_by": "It's a flat cut through the crystal. It keeps r²SCAN's bulk lattice along its plane, in the shortest repeat. PBEsol relaxed all its atoms, both as cut and from a shaken start with no symmetry. The shaken one ended no lower, to within 6 meV, so r²SCAN then relaxed the other. Longer repeats and other packings weren't searched, so it needn't be the lowest form, and a real film might reconstruct or break up. One O atom in each repeat was then set on the upper face at 6 places in turn, and the whole film was shaken and relaxed in PBEsol. Those ended up to 1.30 eV apart, and r²SCAN relaxed the lowest, in any symmetry that it nearly had and that cost it no energy. Other coverages, other orders and starts beneath the face weren't tried. The cover has one atom in each repeat of the bare film, or 4.4 per nm². It's perfectly ordered, so it changes the bands but scatters nothing. Its atoms lie 4.8 Å apart, in rows that are 4.7 Å apart and run at 0° to [1-10] and 76° to [10-1]. r²SCAN's relaxation has 0.1 eV of smearing, and k-points that span 40 Å or more. With those it also tried a start with parallel moments and one with mixed signs. No moment of 0.1 μB stayed that lowers the cell by 3 meV, so the final runs start with no spin.", "tests": "Our sums gave free electrons' exact conductance within 1% in one, two and three dimensions, but they can miscount at a node or a small gap, usually upwards, unless the mesh there is very fine. Several metals' bulk conductances are within about 1% of those that a second code, our DFT code, gave by another method, and CoSi's and CuAl2's within 3%. A finer mesh moved most tested bulks' by at most about 1%. In seven films, of Cu, Ru, Mo, NiAl, MoP, CoSi and NbAs, a cutoff of 600 eV, 5 Å more vacuum, denser k-points or a finer mesh for the bands moved r²SCAN's conductance by at most 1.1%, its excess energy by 0.4% and its work function by 0.03 eV (0.7%). ", "lab_check": "The conductance hasn't been checked against measurements. The work functions missed our check, on 24 clean faces of ten elements, in films of 1.5 nm or more, against Derry, Kern and Worth's recommended values (as arXiv:1902.07811 quotes them). On average r²SCAN's were 0.28 eV (5.9%) off, PBEsol's 0.20 eV (4.2%) and RPBE's 0.41 eV (8.7%), mostly too low, where our mark was 5%. Their changes between faces were 38 to 43% off, against a mark of 35%, though about 89% had the right sign.", "doubts": ["Some of these results are doubtful; see the notes after them."], "results": {"r²SCAN": {"ballistic_conductance_along": {"[1-10]": {"in_quanta_of_2e2_over_h_per_nm_of_width": 4.38, "per_area_of_the_cross_section_per_fOhm_m2": 0.391, "the_bulk's_per_fOhm_m2": 0.622, "over_the_bulk's": 0.629, "over_the_bare_film's": 0.866, "quanta_with_the_chemical_potential_shifted_by_eV": {"-0.2": 4.86, "-0.1": 5.08, "+0.1": 3.39, "+0.2": 3.57}, "conductivity_over_the_bulk's_if_all_states_had_one_lifetime": 0.303}, "[10-1]": {"in_quanta_of_2e2_over_h_per_nm_of_width": 3.96, "per_area_of_the_cross_section_per_fOhm_m2": 0.354, "the_bulk's_per_fOhm_m2": 0.583, "over_the_bulk's": 0.607, "over_the_bare_film's": 0.87, "quanta_with_the_chemical_potential_shifted_by_eV": {"-0.2": 4.0, "-0.1": 3.99, "+0.1": 3.25, "+0.2": 3.22}, "conductivity_over_the_bulk's_if_all_states_had_one_lifetime": 0.284}}, "density_of_states_at_the_chemical_potential_per_eV_and_atom_of_the_conductor": 0.488, "the_bulk's_density_of_states": 0.356, "mean_of_the_two_faces'_work_functions_eV": 5.09, "adsorption_energy_eV_per_atom": -3.88}, "PBEsol": {"lengths_scaled_by": 0.9958, "ballistic_conductance_along": {"[1-10]": {"in_quanta_of_2e2_over_h_per_nm_of_width": 4.38, "per_area_of_the_cross_section_per_fOhm_m2": 0.392, "the_bulk's_per_fOhm_m2": 0.624, "over_the_bulk's": 0.628, "over_the_bare_film's": 0.84, "quanta_with_the_chemical_potential_shifted_by_eV": {"-0.2": 4.85, "-0.1": 5.04, "+0.1": 3.57, "+0.2": 3.45}, "conductivity_over_the_bulk's_if_all_states_had_one_lifetime": 0.294}, "[10-1]": {"in_quanta_of_2e2_over_h_per_nm_of_width": 3.99, "per_area_of_the_cross_section_per_fOhm_m2": 0.358, "the_bulk's_per_fOhm_m2": 0.586, "over_the_bulk's": 0.611, "over_the_bare_film's": 0.872, "quanta_with_the_chemical_potential_shifted_by_eV": {"-0.2": 4.08, "-0.1": 3.92, "+0.1": 3.16, "+0.2": 3.06}, "conductivity_over_the_bulk's_if_all_states_had_one_lifetime": 0.275}}, "density_of_states_at_the_chemical_potential_per_eV_and_atom_of_the_conductor": 0.532, "the_bulk's_density_of_states": 0.38, "mean_of_the_two_faces'_work_functions_eV": 5.05, "adsorption_energy_eV_per_atom": -3.86}, "RPBE": {"lengths_scaled_by": 1.0101, "ballistic_conductance_along": {"[1-10]": {"in_quanta_of_2e2_over_h_per_nm_of_width": 4.33, "per_area_of_the_cross_section_per_fOhm_m2": 0.383, "the_bulk's_per_fOhm_m2": 0.613, "over_the_bulk's": 0.624, "over_the_bare_film's": 0.853, "quanta_with_the_chemical_potential_shifted_by_eV": {"-0.2": 4.97, "-0.1": 5.04, "+0.1": 3.43, "+0.2": 3.49}, "conductivity_over_the_bulk's_if_all_states_had_one_lifetime": 0.302}, "[10-1]": {"in_quanta_of_2e2_over_h_per_nm_of_width": 3.98, "per_area_of_the_cross_section_per_fOhm_m2": 0.352, "the_bulk's_per_fOhm_m2": 0.576, "over_the_bulk's": 0.611, "over_the_bare_film's": 0.876, "quanta_with_the_chemical_potential_shifted_by_eV": {"-0.2": 4.09, "-0.1": 4.02, "+0.1": 3.23, "+0.2": 3.2}, "conductivity_over_the_bulk's_if_all_states_had_one_lifetime": 0.286}}, "density_of_states_at_the_chemical_potential_per_eV_and_atom_of_the_conductor": 0.536, "the_bulk's_density_of_states": 0.397, "mean_of_the_two_faces'_work_functions_eV": 4.96, "adsorption_energy_eV_per_atom": -3.43}}, "agreement_on_the_conductance_per_area": {"[1-10]": {"range_across_methods_as_percent_of_their_mean": 2, "it_is": "below the bulk's in every method"}, "[10-1]": {"range_across_methods_as_percent_of_their_mean": 2, "it_is": "below the bulk's in every method"}}, "inside_the_film": {"about": "In r²SCAN. The shares of the conductance along [1-10] weigh each state by its projections on the atoms' spheres, which favour d orbitals.", "layers": 14, "spacings_of_the_top_layers_in_the_bulk_and_here_A": [[0.279, 0.106], [0.93, 1.044], [0.326, 0.323]], "the_cover": {"atoms_per_nm2": 4.4, "height_over_the_conductor's_highest_atom_A": 1.06, "bonds_within_1.25_times_its_shortest_A": {"Si": [1.68, 1.72]}, "percent_of_the_conductance": 1.5}, "percent_of_the_conductance_by_layer_from_the_top": [["Si", 2.0], ["Si", 2.8], ["Si", 3.8], ["Ti", 17.7], ["Ti", 16.4], ["Si", 2.2], ["Si", 1.7], ["Si", 2.0], ["Si", 2.1], ["Ti", 17.6], ["Ti", 19.3], ["Si", 3.2], ["Si", 4.3], ["Si", 3.3]]}, "structure_in_r²SCAN": {"repeat_A": [[4.7607, 0.0, 0.0], [1.2005, 4.7372, 0.0]], "currents'_directions": {"[1-10]": [1.0, 0.0, 0.0], "[10-1]": [0.246, 0.969, 0.0]}, "atoms_A": [["Si", 5.461, 1.718, 7.468], ["Si", 7.154, 4.171, 7.783], ["Si", 3.506, 1.515, 8.813], ["Ti", 4.759, 3.729, 8.968], ["Ti", 5.958, 0.931, 9.99], ["Si", 7.148, 3.159, 10.201], ["Si", 4.804, 5.064, 11.196], ["Si", 4.737, 2.548, 11.485], ["Si", 7.089, 4.495, 12.385], ["Ti", 7.133, 1.978, 12.793], ["Ti", 4.757, 3.862, 13.63], ["Si", 4.783, 1.323, 13.954], ["Si", 7.166, 3.35, 14.998], ["Si", 2.254, 0.803, 15.104], ["O", 2.412, 2.094, 16.168]]}, "notes_on_the_results": {"doubts": ["An atom moved by 0.7 Å from the bare film, so this has partly rebuilt itself, and may no longer have the named faces or the crystal's packing.", "Of the bare film. An atom moved by 0.7 Å from the ideal cut, so this has partly rebuilt itself, and may no longer have the named faces or the crystal's packing."]}, "run_times": ["r²SCAN relaxation of a bulk crystal, in VASP, 4 runs (2 to 6 atoms): 14 to 345 s each on 16 vCPUs (AMD EPYC, Intel Xeon).", "r²SCAN bands of a bulk crystal, in VASP (6 atoms): 865 s on 32 vCPUs (AMD EPYC).", "PBEsol relaxation of a bulk crystal, in VASP, 4 runs (2 to 6 atoms): 5 to 232 s each on 16 vCPUs (AMD EPYC, Intel Xeon).", "PBEsol bands of a bulk crystal, in VASP (6 atoms): 338 s on 32 vCPUs (Intel Xeon).", "RPBE relaxation of a bulk crystal, in VASP, 4 runs (2 to 6 atoms): 10 to 154 s each on 16 vCPUs (AMD EPYC, Intel Xeon).", "RPBE bands of a bulk crystal, in VASP (6 atoms): 447 s on 32 vCPUs (AMD EPYC).", "PBEsol relaxation of a film, in VASP, 9 runs (14 to 15 atoms): 234 to 2,065 s each on 16 vCPUs (AMD EPYC, Intel Xeon).", "r²SCAN relaxation of a film, in VASP, 2 runs (14 to 15 atoms): 1,987 to 2,848 s each on 16 vCPUs (AMD EPYC).", "r²SCAN single point of a film, in VASP, 5 runs (14 to 15 atoms): 803 to 2,340 s each on 16 vCPUs (AMD EPYC, Intel Xeon).", "r²SCAN bands of a film, in VASP, 2 runs (14 to 15 atoms): 2,763 to 2,824 s each on 16 vCPUs (Intel Xeon).", "r²SCAN single point of a bulk crystal, in VASP, 2 runs (2 to 6 atoms): 27 to 905 s each on 16 vCPUs (AMD EPYC).", "PBEsol bands of a film, in VASP, 2 runs (14 to 15 atoms): 1,078 to 1,292 s each on 16 vCPUs (AMD EPYC).", "PBEsol single point of a bulk crystal, in VASP, 2 runs (2 to 6 atoms): 9 to 405 s each on 16 vCPUs (AMD EPYC, Intel Xeon).", "RPBE bands of a film, in VASP, 2 runs (14 to 15 atoms): 859 to 1,062 s each on 16 vCPUs (AMD EPYC, Intel Xeon).", "RPBE single point of a bulk crystal, in VASP, 2 runs (2 to 6 atoms): 9 to 542 s each on 16 vCPUs (AMD EPYC, Intel Xeon).", "PBEsol relaxation of a film, in VASP, which ended unfinished (15 atoms): 3,016 s on 16 vCPUs (Intel Xeon).", "r²SCAN relaxation of a molecule, in VASP, 2 runs (2 atoms): 24 to 63 s each on 16 vCPUs (AMD EPYC).", "r²SCAN single point of a molecule, in VASP (2 atoms): 34 s on 16 vCPUs (AMD EPYC).", "PBEsol single point of a film, in VASP (14 atoms): 367 s on 16 vCPUs (AMD EPYC).", "PBEsol relaxation of a molecule, in VASP, 2 runs (2 atoms): 14 to 30 s each on 16 vCPUs (AMD EPYC).", "PBEsol single point of a molecule, in VASP (2 atoms): 14 s on 16 vCPUs (AMD EPYC).", "RPBE single point of a film, in VASP (14 atoms): 708 s on 16 vCPUs (Intel Xeon).", "RPBE relaxation of a molecule, in VASP, 2 runs (2 atoms): 17 to 28 s each on 16 vCPUs (AMD EPYC).", "RPBE single point of a molecule, in VASP (2 atoms): 13 s on 16 vCPUs (AMD EPYC)."]}